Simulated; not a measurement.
{"formula": "La3Cd2Sb3O14", "space_group": "R-3m", "property": "electric field gradients and quadrupole couplings", "method": {"name": "r²SCAN", "program": "dft", "known_error": "In our tests on 74 crystals, 83 quadrupole couplings of various elements lay typically 10% from the measured ones, and within 25% four times in five, though small ones can be far off."}, "notes": ["The gradients are for atoms at rest. Vzz is the tensor's principal value of largest size. A coupling is the size of eQVzz/h, for the isotope's tabulated quadrupole moment Q (Stone, IAEA, INDC(NDS)-0833, 2021). A site's number counts its element's sites in the structure's order.", "Spin–orbit coupling is left out, which can move the gradients at and beside Sb. In our tests it moved some heavy elements' by next to nothing, and Bi's in Bi₂Se₃ by over half.", "The remaining notes are on the crystal's structure and ground state.", "The gap in r²SCAN is typically 20 to 30% too narrow, by our tests."], "caution": "Some of these results are doubtful; see the notes after them.", "values": {"sites": {"La": {"Vzz_1e21_V_per_m2": 12.1, "asymmetry": 0.9, "isotope": "139La", "quadrupole_coupling_size_MHz": 60.5, "highest_NQR_line_MHz": 11.8}, "Cd1": {"Vzz_1e21_V_per_m2": -22.1, "asymmetry": 0.0}, "Cd2": {"Vzz_1e21_V_per_m2": 7.82, "asymmetry": 0.0}, "Sb": {"Vzz_1e21_V_per_m2": -15.0, "asymmetry": 0.04, "Vzz_axis": "along c (towards a neighbouring O)", "isotope": "121Sb", "quadrupole_coupling_size_MHz": 197, "highest_NQR_line_MHz": 59.1}, "O1": {"Vzz_1e21_V_per_m2": 5.51, "asymmetry": 0.0, "isotope": "17O", "quadrupole_coupling_size_MHz": 3.41, "highest_NQR_line_MHz": 1.02}, "O2": {"Vzz_1e21_V_per_m2": 9.97, "asymmetry": 0.6, "isotope": "17O", "quadrupole_coupling_size_MHz": 6.17, "highest_NQR_line_MHz": 1.74}, "O3": {"Vzz_1e21_V_per_m2": 8.5, "asymmetry": 0.32, "isotope": "17O", "quadrupole_coupling_size_MHz": 5.26, "highest_NQR_line_MHz": 1.55}}}, "structure": {"cell": {"a": 7.631, "c": 17.996}, "sites": [["La", "9d", 0.5, 0, 0.5], ["Cd", "3a", 0, 0, 0], ["Cd", "3b", 0, 0, 0.5], ["Sb", "9e", 0.5, 0, 0], ["O", "6c", 0, 0, 0.1178], ["O", "18h", 0.1303, 0.8697, 0.6824], ["O", "18h", 0.1531, 0.8469, 0.441]], "relaxed_in": "r²SCAN", "starting_structure": "a guess, made by putting other elements into another crystal's structure, and relaxing or resizing it with learned potentials"}, "ground_state": {"method": "r²SCAN", "program": "dft", "energy_above_hull_meV_per_atom": 0, "magnetic_order": "none"}, "notes_on_the_results": {"notes": ["Among the atoms of Sb, Vzz lies along 3 different directions.", "By Löwdin's projections, Sb's p orbital along the axis of Vzz holds 0.59 electrons, and the two across it 0.59 each on average. These counts move charge from anions to cations, so they compare only between sites with like neighbours, and to about 0.03 electron. In our tests an imbalance of under 0.2 electron followed the gradient poorly.", "Where the asymmetry is near 1, Vzz's sign and axis say little."]}, "run_times": {"this_property": ["r²SCAN single point with electric field gradients (22 atoms, 5×5×5 k-mesh): 29 s on 4 vCPUs (Intel Xeon).", "r²SCAN single point (22 atoms, 5×5×5 k-mesh): 40 s on 4 vCPUs (Intel Xeon).", "Together these used 4.6 vCPU-minutes."]}}